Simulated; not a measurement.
{"formula": "SrPr2Se4", "space_group": "I-42d", "property": "refractive index and optical absorption", "method": {"name": "r²SCAN+rVV10 by independent particles, moved to HSE06's gap, without excitons, local fields, phonons or spin–orbit coupling", "program": "our DFT code", "known_error": "We have no test with 4f electrons held in the core, and in our tests on 54 other crystals with direct gaps over 1.2 eV, it missed the refractive index measured below the gap by 3% on average."}, "notes": ["The 4f electrons of Pr are held in the core, so every transition from or to them is missing, and the real crystal can absorb light below these onsets.", "The onsets share the error of HSE06's gap. In our tests on six semiconductors with 4f electrons in the core, HSE06's gap was narrower than the measured one, mostly an edge of absorption, by 0.35 eV on average and by up to 0.6.", "The remaining notes are on the crystal's structure and ground state.", "Pr is calculated as trivalent, with its 4f electrons held in the core, so their moment and levels are left out. Its PAW file is pslibrary's, regenerated with an added f projector that was set by agreement with VASP.", "The gap in r²SCAN+rVV10 is usually too narrow, but the 4f levels that are left out, above all Pr's and Tb's, can really lie inside a wide gap, and make the real one narrower still."], "caution": "The crystal's structure or ground state is in some doubt; see the notes after the results.", "structure": {"cell": {"a": 9.051, "c": 9.042}, "sites": [["Sr", "4a", 0, 0, 0], ["Pr", "8d", 0.3727, 0.25, 0.125], ["Se", "16e", 0.0758, 0.1739, 0.3062]], "relaxed_in": "r²SCAN+rVV10", "starting_structure": "a calculated one from the Materials Project"}, "values": {"refractive_index_at_long_wavelengths": 2.75, "electronic_permittivity": 7.54, "refractive_index_at_589_nm": 3.01, "refractive_index_at_589_nm_by_polarisation": {"across c": 3.01, "along c": 3.0}, "birefringence_at_long_wavelengths": 0.0, "birefringence_at_589_nm": 0.006, "abbe_number": null, "onset_of_direct_absorption_at_1_per_μm_eV": 2.79, "onset_above_band_gap_eV": 0.28, "onset_of_direct_absorption_at_10_per_μm_eV": 3.17, "direct_absorption_at_589_nm_per_μm": 0, "efficiency_of_an_ideal_solar_cell_0.5_μm_thick_by_direct_absorption_percent": 7.6}, "ground_state": {"method": "r²SCAN+rVV10", "program": "our DFT code", "energy_above_hull_meV_per_atom": 0, "magnetic_order_without_4f_moments": "none"}, "notes_on_the_results": {"notes": ["Every transition is moved up by 0.41 eV, which makes the least direct gap 2.51 eV, as in HSE06. That is also its band gap.", "The transition across r²SCAN+rVV10's least direct gap, at Γ, is weak: its Kane energy 2|p|²/m is 0.13 eV, as a mean over polarisations (0.19 across c and 0.00 along c). That is summed over the 2 transitions within about 0.03 eV of the lowest. The first transition at that point whose mean Kane energy is 1 eV or more lies 0.79 eV higher.", "Up to 10 eV, the mean ε₂, smoothed by 0.1 eV, has peaks of 9.2 at 3.7 eV and 12 at 4.9 eV.", "The mean index rises by 0.2713 from 656 to 486 nm, for an Abbe number of 7.4, which doesn't count, since the crystal absorbs at or near those wavelengths.", "Sunlight (AM1.5G) offers 6.1 mA/cm² above the band gap of 2.51 eV, of which a film 500 nm thick on a mirror, with no reflection at its front, absorbs 3.8. With only the radiative loss of a perfect absorber with that gap, a film's efficiency would be 7.6%.", "The remaining notes are on the crystal's structure and ground state.", "Learned potentials relaxed some other structures of this formula and put them higher, and DFT didn't calculate them, so one may still be lower."]}, "run_times": {"this_property": ["Our DFT code, HSE06 single point with band energies (14 atoms, 3×3×3 k-mesh, bands at 3 k-points): 99 s on 16 vCPUs (Intel Xeon).", "Our DFT code, r²SCAN+rVV10 single point with independent-particle optics (14 atoms, 45 k-points, 193 bands, k·p interpolation between the k-points): 1.7 min on 4 vCPUs (Intel Xeon).", "Our DFT code, r²SCAN+rVV10 single point with independent-particle optics (14 atoms, 45 k-points, 1 k-point for the optics, 56 empty bands): 46 s on 4 vCPUs (Intel Xeon).", "Together these used 36 vCPU-minutes."]}}